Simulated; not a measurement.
{"formula": "Y2Cu2O2SeS", "space_group": "P4mm", "property": "electronic permittivity and Born charges", "method": {"name": "HSE06 perturbation theory, with the ions held, on the structure from r²SCAN", "program": "dft", "known_error": "In our tests of HSE06 on 19 crystals without moments, the electronic permittivity was typically 2% from the measured one, and at worst 35% too low."}, "notes": ["The indices and the reflectance, at normal incidence, hold well below the gap and above the vibrations, and the polarisability is by Clausius and Mossotti's relation. A single permittivity is a mean over directions, and the single index and the reflectance follow from the mean electronic permittivity. The principal indices are listed lowest first, and the birefringence is their spread.", "Tensors have x along a and y in the plane of a and b, and a Born tensor is that of the atom at its site's listed position, with a row for each direction of the field. An element's sites are numbered in the structure's order.", "The structure's stability wasn't tested in HSE06.", "The remaining notes are on the crystal's structure and ground state.", "r²SCAN puts Cu's and Ag's filled d levels too high, so such a compound's gap is typically 0.6 to 1.1 eV too narrow, and can close."], "values": {"electronic_permittivity": 6.2, "refractive_index": 2.49, "principal_refractive_indices": [2.364, 2.549, 2.549], "birefringence": 0.185, "reflectance_below_the_gap": 0.182, "electronic_polarisability_Å3_per_formula_unit": 19.1, "electronic_permittivity_tensor": [[6.5, 0, 0], [0, 6.5, 0], [0, 0, 5.59]], "born_charges_e": [{"site": "Y1", "mean": 4.38, "tensor": [[4.35, 0, 0], [0, 4.35, 0], [0, 0, 4.42]]}, {"site": "Y2", "mean": 4.27, "tensor": [[4.31, 0, 0], [0, 4.31, 0], [0, 0, 4.18]]}, {"site": "Cu", "mean": 0.78, "tensor": [[0.94, 0, 0], [0, 0.87, 0], [0, 0, 0.54]]}, {"site": "O", "mean": -2.95, "tensor": [[-2.86, 0, 0], [0, -2.85, 0], [0, 0, -3.14]]}, {"site": "Se", "mean": -2.14, "tensor": [[-2.37, 0, 0], [0, -2.37, 0], [0, 0, -1.69]]}, {"site": "S", "mean": -2.16, "tensor": [[-2.39, 0, 0], [0, -2.39, 0], [0, 0, -1.72]]}]}, "structure": {"cell": {"a": 3.842, "c": 8.544}, "sites": [["Y", "1a", 0, 0, 0], ["Y", "1b", 0.5, 0.5, 0.2635], ["Cu", "2c", 0.5, 0, 0.6544], ["O", "2c", 0.5, 0, 0.1316], ["Se", "1a", 0, 0, 0.46], ["S", "1b", 0.5, 0.5, 0.8146]], "relaxed_in": "r²SCAN", "starting_structure": "a calculated one from the Open Quantum Materials Database"}, "ground_state": {"method": "r²SCAN", "program": "dft", "energy_above_hull_meV_per_atom": 42, "magnetic_order": "none"}, "run_times": {"this_property": ["HSE06 single point (8 atoms, 32 k-points): 10 s on 16 vCPUs (AMD EPYC).", "HSE06 DFPT permittivity and Born charges with their ground state (8 atoms, 32 k-points, 400-point k-mesh for the field's response in a reduced basis, 600-point k-mesh for the sum of the electric susceptibility, 18-point k-mesh for the exact exchange in that response): 6.2 min on 32 vCPUs (AMD EPYC).", "Together these used 3.3 vCPU-hours."]}}